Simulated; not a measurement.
{"property": "capture of carriers at a defect's level", "host": "diamond", "formula": "C", "space_group": "Fd-3m", "defect": "Ge on a site of C next to S on a site of C", "symbol": "Ge_C–S_C", "level": "(+2/+1)", "series": ["Capture at the levels of Ge_C–S_C in diamond", "Capture at the (+2/+1) level of Ge_C in diamond, alone and with a neighbouring defect", "Capture at the (+2/+1) level of S_C in diamond, alone and with a neighbouring defect"], "method": "Every value is calculated by DFT, and not measured, in our plane-wave PAW DFT code. Each is under its method's name: the screened hybrid HSE06; DD-r²SCAN, which is r²SCAN with a share of 1/ε∞ = 0.173 of unscreened exact exchange; the middle-range hybrid HISS; or plain r²SCAN, whose gap is too narrow. The cell has 216 sites, on r²SCAN's lattice, with a shifted 2×2×2 k-mesh and smooth cutoffs centred on 390 eV (HSE06, DD-r²SCAN, HISS and r²SCAN). Each charge's start came from a search of many sites, shapes and spins in r²SCAN and HSE06, on an earlier build. HSE06 relaxed those starts. To find two states that a downhill path joins, one charge's structure is then given the other charge and relaxed. Each method relaxed both states at those spins, and followed each along the line through the minima, with closed shells kept unpolarised. Lower electronic states were searched for at both minima's structures, and not at the other points. The points take a looser SCF tolerance than the default, which moved a test's energy by under 0.2 meV. Where the carrier leaves its orbital on the defect, the difference of the two curves is extended as a straight line. Levels have Kumagai and Oba's correction (Phys. Rev. B 89, 195205), and count from that method's own band edges. Cross-sections follow Alkauskas, Yan and Van de Walle (Phys. Rev. B 90, 075202), on each method's anharmonic curves. All take HSE06's electron–phonon coupling with the bands within 26 meV of the edge, uncorrected for the cell's charge, and a point charge's Sommerfeld factor at HSE06's harmonic mean mass. That analysis is by our own code. There is no spin–orbit coupling, dispersion term, vibrational entropy or narrowing of the gap by vibrations.", "lab_check": {"result": "This kind missed most of the marks that were set before it was compared with measurements. Only its levels passed. The figures are HSE06's, mostly for Si, Ge and GaN, and no gate oxide or silicon nitride was checked.", "levels": "Passed in HSE06 and DD-r²SCAN, and missed in the other two. 55 of 57 were found, and missed by 0.13 eV on average (10% of the gap), and by up to 0.67. DD-r²SCAN's missed by 0.13, HISS's by 0.18 and r²SCAN's by 0.28. Differences within a host missed by 0.14 eV, which is 90% of their mean size, though those over 0.2 eV had the right sign in 93% of pairs. The only three in oxides (Ga₂O₃ and ZnO) were all about 0.4 eV too shallow (34 to 71% of their depth). HSE06's gaps of GaN and AlN are 8% too narrow, and the other hybrids' 5 to 16% too wide. Oxides' gaps may be further off.", "relaxation_energies": "Missed. 20 were too large by 0.17 eV on average (53% of the measured mean), as an offset and not a factor, and the other hybrids' were larger still. In GaN about 0.07 eV of that comes from how the measured ones are defined. Changes within a host were good to 28%, and those over 0.1 eV had the right sign in 96% of pairs. Ten phonon energies were 37% too low, largely as they leave out the ions beyond the cell.", "light": "Missed. All 16 energies were too low, by 0.45 eV on average (17%; DD-r²SCAN's missed by 12% and HISS's by 11%) and by up to 1.3 in ZnO, though changes over 0.2 eV within a host all had the right sign. Ten widths in GaN were within 11% on average, but their order was unreliable.", "cross_sections": "Missed badly. 30 of 44 got a value. The 16 that release under three times their relaxation energy were off by a median factor of 10, and by up to 10⁵. The other 14 were off by a median factor of about 6,000, and by up to 10¹⁰ or more, nearly all too low, as were all 7 at attractive centres.", "barriers": "Missed. The cross-sections' own had a value for only 11, which missed by 0.02 eV on average, or as much as their size. Of the 16 classical barriers on the curves, 8 were under 0.1 eV, and the rest were 0.12 to 2.3 eV. So a high barrier or a small cross-section here doesn't show that the real capture is slow."}, "known_error": "A random sample, of 69 levels of 25 defects, was repeated in HSE06 in a cell about twice as large, at one k-point. In gaps over 2 eV the levels moved by 0.3% of the gap on average, the relaxation energies by 1.5% of their mean and the barriers by 5% of theirs. In narrower gaps those were 1.3%, 7% and 27%, the last mostly in a few cases. Cross-sections typically moved under twofold, but at worst by over 10⁵ (in Ge). By the later, fuller set of those repeats, about one in nine distances between the minima, and one in seven Huang–Rhys factors, moved by 10% or more. Searching 26 crossings in all coordinates changed their barriers by about 20% of their mean, and lowered 5 by over 0.1 eV. In a small cell, VASP's HSE06 repeated 172 sums of the two relaxation energies to 0.3% of their mean in the wider gaps, and to 0.5% in the narrower. In one more it ended in another electronic state, and was 55% higher. A barrier that rests on an extended curve is rough. Searching 61 defects again, with three times the random moves, found a lower state at 7 of their 183 stable charges (4%).", "definitions": "Q is the mass-weighted distance along the straight line from the higher charge's minimum (x = 0) to the lower's (x = 1). A charge's relaxation energy is its energy at the other's structure above its own minimum. Its phonon energy is from the cell's curvature along Q about that minimum, and its Huang–Rhys factor counts the phonons in its relaxation. A barrier on the curves is the least classical energy at which the two states meet, with the carrier at its band's edge. Tunnelling or a crossing off the line can make a real activation energy far lower, and a repulsive centre's field adds to it. Marcus's is (released − λ)²/4λ, for the mean relaxation energy λ, where the two are within twofold. A capture is inverted if it releases more than the final charge's relaxation energy. Light's energies are vertical ones, between the level and that band's edge. They're given where they lie in the gap and both charges keep the carrier on the defect, and don't show that it glows. A width is at half height, for a Gaussian. It takes one vibration along the line for all those in the cell, and so is narrower than they would give wherever soft and stiff ones both take part. A cross-section is for direct capture by many phonons alone, into one final structure, and is the coefficient over √(3kT/m), with the density-of-states mass. It leaves out capture through excited or hydrogen-like states, other vibrations, Auger capture and light, so a real one can be far larger. The carrier is taken to be in its band, though many oxides trap holes by themselves. A host's atom between the sites, with an empty site beside it, has sometimes just swung aside by about 1 Å, with its bonds whole. A small v is a vacancy.", "notes_with_values_in_HSE06_unless_they_name_another_method": ["Some of these results are doubtful; see the notes after them."], "band_gap_eV": {"HSE06": 5.29, "DD-r²SCAN": 5.59, "HISS": 6.02, "r²SCAN": 4.36}, "level_above_valence_band_eV": {"HSE06": 2.31, "DD-r²SCAN": 2.4, "HISS": 2.73, "r²SCAN": 1.74}, "distance_between_the_minima_u½Å": {"HSE06": 1.91, "DD-r²SCAN": 1.86, "HISS": 1.87, "r²SCAN": 1.84}, "longest_move_of_an_atom_Å": {"HSE06": 0.18, "DD-r²SCAN": 0.17, "HISS": 0.18, "r²SCAN": 0.17}, "states": [{"charge": 2, "net_spin_μB": 0, "structure_in_HSE06": "One Ge lies 0.30 Å from a 4-fold site of C, with 3 C at 1.74 Å and 1 S at 2.01 Å. One S lies on a 4-fold site of C, with 3 C at 1.68 Å and 1 Ge at 2.01 Å. Those two atoms are 2.01 Å apart.", "relaxation_energy_eV": {"HSE06": 0.64, "DD-r²SCAN": 0.64, "HISS": 0.66, "r²SCAN": 0.62}, "phonon_energy_meV": {"HSE06": 39, "DD-r²SCAN": 41, "HISS": 41, "r²SCAN": 40}, "Huang_Rhys_factor": {"HSE06": 16.0, "DD-r²SCAN": 16.0, "HISS": 16.0, "r²SCAN": 15.0}}, {"charge": 1, "net_spin_μB": 1, "structure_in_HSE06": "One Ge lies on a 4-fold site of C, with 3 C at 1.76 Å and 1 S at 2.02 Å. One S lies 0.36 Å from a 4-fold site of C, with 3 C at 1.71 Å and 1 Ge at 2.02 Å. Those two atoms are 2.02 Å apart.", "relaxation_energy_eV": {"HSE06": 0.79, "DD-r²SCAN": 0.79, "HISS": 0.83, "r²SCAN": 0.74}, "phonon_energy_meV": {"HSE06": 44, "DD-r²SCAN": 45, "HISS": 46, "r²SCAN": 45}, "Huang_Rhys_factor": {"HSE06": 18.0, "DD-r²SCAN": 18.0, "HISS": 18.0, "r²SCAN": 17.0}}], "electron_capture": {"reaction": "Ge_C–S_C(+2) + e⁻ → Ge_C–S_C(+1)", "centre": "attractive", "energy_released_eV": {"HSE06": 2.98, "DD-r²SCAN": 3.18, "HISS": 3.29, "r²SCAN": 2.61}, "barrier_rests_on_an_extended_curve_in": "HSE06, DD-r²SCAN, HISS and r²SCAN", "Marcus's_barrier_eV": {"HSE06": 1.8, "DD-r²SCAN": 2.12, "HISS": 2.18, "r²SCAN": 1.39}, "emitted_light_eV": {"HSE06": 2.19, "DD-r²SCAN": 2.39, "HISS": 2.46, "r²SCAN": 1.88}, "its_width_at_0_K_eV": {"HSE06": 0.42, "DD-r²SCAN": 0.43, "HISS": 0.45, "r²SCAN": 0.4}, "absorbed_light_that_frees_the_carrier_eV": {"HSE06": 3.62, "DD-r²SCAN": 3.83, "HISS": 3.95, "r²SCAN": 3.23}, "doubts_on_the_cross_section": "In HSE06 the capture releases over three times its relaxation energy, where one vibration gives far too little, and other routes usually take over. An attractive centre often captures much faster through its hydrogen-like states.", "direct_multiphonon_cross_section_at_300_K_cm²": {"HSE06": "under 1e-24", "DD-r²SCAN": "under 1e-24", "HISS": "under 1e-24", "r²SCAN": "under 1e-24"}, "in_HSE06": {"coupling_eV_per_u½Å": 0.024, "coupling_taken_at": "Ge_C–S_C(+1)", "Sommerfeld_factor_at_300_K": 34.0}}, "hole_capture": {"reaction": "Ge_C–S_C(+1) + h⁺ → Ge_C–S_C(+2)", "centre": "repulsive", "energy_released_eV": {"HSE06": 2.31, "DD-r²SCAN": 2.4, "HISS": 2.73, "r²SCAN": 1.74}, "barrier_on_the_curves_eV": {"HSE06": "over 2.5", "DD-r²SCAN": "over 2.5", "HISS": "over 2.5"}, "Marcus's_barrier_eV": {"HSE06": 0.89, "DD-r²SCAN": 0.99, "HISS": 1.33, "r²SCAN": 0.42}, "emitted_light_eV": {"HSE06": 1.67, "DD-r²SCAN": 1.76, "HISS": 2.07, "r²SCAN": 1.13}, "its_width_at_0_K_eV": {"HSE06": 0.33, "DD-r²SCAN": 0.34, "HISS": 0.35, "r²SCAN": 0.33}, "absorbed_light_that_frees_the_carrier_eV": {"HSE06": 3.1, "DD-r²SCAN": 3.2, "HISS": 3.56, "r²SCAN": 2.48}, "doubts_on_the_cross_section": "In HSE06 the capture releases over three times its relaxation energy, where one vibration gives far too little, and other routes usually take over.", "direct_multiphonon_cross_section_at_300_K_cm²": {"HSE06": "under 1e-24", "DD-r²SCAN": "under 1e-24", "HISS": "under 1e-24", "r²SCAN": "under 1e-24"}, "in_HSE06": {"coupling_eV_per_u½Å": 0.033, "coupling_taken_at": "Ge_C–S_C(+2)", "Sommerfeld_factor_at_300_K": 0.00097}}, "agreement_between_methods": {"the_level_lies": {"in the gap's lower half": "HSE06, DD-r²SCAN, HISS and r²SCAN"}, "the_lower_barrier_on_the_curves_is": {"the electron's": "HSE06, DD-r²SCAN, HISS and r²SCAN"}, "the_electron's_capture_is": {"inverted": "HSE06, DD-r²SCAN, HISS and r²SCAN"}, "the_hole's_capture_is": {"inverted": "HSE06, DD-r²SCAN, HISS and r²SCAN"}, "range_of_λ_among_the_hybrids_as_percent_of_its_mean": 4}, "atoms_in_HSE06": {"orbital_that_takes_the_carrier": "By Löwdin's projections at x = 0.5 and one k-point, which can make like atoms differ, it has 26% on S1 (mostly p), 13% on C2 (mostly p), 13% on C3 (mostly p), 13% on C1 (mostly p) and 9% on Ge1 (mostly p), and 5% on the half of the atoms that is furthest from the defect.", "bonds_and_near_distances_that_change_most_Å_from_+2_to_+1": ["C2–S1 1.682 → 1.713", "C3–S1 1.682 → 1.713", "C1–S1 1.682 → 1.713", "C2–C9 1.545 → 1.517", "C3–C7 1.545 → 1.517", "C2–C8 1.545 → 1.517"], "columns": "atom | place at x = 0, in Å from the defect's middle | move to x = 1, in Å | moments at x = 0 and 1, in μB", "nearest_atoms": ["Ge1 | 0.58 -0.58 0.58 | -0.10 0.10 -0.10 | 0.00 0.03", "S1 | -0.58 0.58 -0.58 | -0.10 0.10 -0.10 | 0.00 0.30", "C1 | -1.49 -0.50 -1.49 | -0.01 -0.07 -0.01 | 0.00 0.12", "C2 | -1.49 1.49 0.50 | -0.01 0.01 0.07 | 0.00 0.12", "C3 | 0.50 1.49 -1.49 | 0.07 0.01 -0.01 | 0.00 0.12", "C4 | 1.45 -1.45 -0.65 | -0.01 0.01 0.02 | 0.00 0.00", "C5 | -0.65 -1.45 1.45 | 0.02 0.01 -0.01 | 0.00 0.00", "C6 | 1.45 0.65 1.45 | -0.01 -0.02 -0.01 | 0.00 0.00", "C7 | 1.33 0.47 -2.30 | 0.02 0.00 0.00 | 0.00 0.01", "C8 | -0.47 2.30 1.33 | 0.00 0.00 0.02 | 0.00 0.01", "C9 | -2.30 0.47 1.33 | 0.00 0.00 0.02 | 0.00 0.01"]}, "curves_in_HSE06": {"columns": "x | Q in u½Å | the cell's energy in eV above its own minimum, of Ge_C–S_C(+2) | of Ge_C–S_C(+1). Brackets mark a point that the curve leaves out, as one charge's electrons are changing their state there or before it, and a dash one that wasn't obtained.", "points": ["-1.91 | -3.65 | 2.601 | –", "-1.41 | -2.69 | 1.403 | –", "-0.93 | -1.78 | 0.606 | –", "-0.46 | -0.88 | 0.145 | (1.013)", "0.00 | 0.00 | 0.000 | 0.790", "0.25 | 0.48 | 0.042 | 0.456", "0.50 | 0.96 | 0.165 | 0.207", "0.75 | 1.43 | 0.365 | 0.052", "1.00 | 1.91 | 0.638 | 0.000", "1.41 | 2.70 | 1.235 | 0.144", "1.84 | 3.51 | 2.040 | 0.600", "2.28 | 4.36 | 3.073 | 1.395", "2.75 | 5.26 | 4.413 | 2.593"]}, "host_crystal": {"primitive_cell_Å": ["0.0000 1.7799 -1.7799", "-1.7799 -1.7799 0.0000", "0.0000 1.7799 1.7799"], "supercell_matrix": [[-3, 0, 3], [-3, 0, -3], [-3, -6, -3]], "nearest_image_Å": 10.7, "means_over_directions_in_r²SCAN": {"optical_permittivity": 5.78, "static_permittivity": 5.78}, "masses_of_one_band_and_valley_in_HSE06": {"electron": {"density_of_states": 0.48, "harmonic_mean": 0.37}, "hole": {"density_of_states": 0.61, "harmonic_mean": 0.33}}}, "notes_on_the_results": {"notes_with_values_in_HSE06_unless_they_name_another_method": ["In the search for starts this pair at +2 and +1 lay above its separated parts at every Fermi level, so there it isn't bound, and would last only while they can't move.", "In HSE06 and DD-r²SCAN the bound on the hole's barrier holds only on this straight line. Two parabolas with the mean relaxation energy would cross at under half that height, so a bent path may be far lower."]}, "run_times": ["HSE06 relaxation and search for lower electronic states in our DFT code, 3 runs (216 atoms): 19 to 27 s each on one H100.", "HSE06 in our DFT code: both charges' relaxations, the points of both curves, and the searches for lower electronic states (216 atoms): 175 s on one H100.", "HSE06 relaxation of the perfect supercell, and band edges in the primitive cell, in our DFT code (216 atoms): 9 s on one H200.", "HSE06 electron–phonon couplings with the band edges in our DFT code (216 atoms): 113 s on one H100.", "DD-r²SCAN in our DFT code: both charges' relaxations, the points of both curves, and the searches for lower electronic states (216 atoms): 210 s on one H100.", "DD-r²SCAN relaxation of the perfect supercell, and band edges in the primitive cell, in our DFT code (216 atoms): 15 s on one H200.", "HISS in our DFT code: both charges' relaxations, the points of both curves, and the searches for lower electronic states (216 atoms): 264 s on one H100.", "HISS relaxation of the perfect supercell, and band edges in the primitive cell, in our DFT code (216 atoms): 27 s on one H200.", "r²SCAN in our DFT code: both charges' relaxations, the points of both curves, and the searches for lower electronic states (216 atoms): 873 s on 32 vCPUs (AMD EPYC 9755).", "r²SCAN relaxation of the perfect supercell, and band edges in the primitive cell, in our DFT code (216 atoms): 27 s on 32 vCPUs (Intel Xeon)."]}